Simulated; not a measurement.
{"formula": "C26H24Cl2N8NiO10S2", "space_group": "P-1", "property": "magnetic ground state among collinear orders", "method": {"name": "r²SCAN+rVV10", "program": "dft", "known_error": "On insulators without a U in our tests, it told rightly whether a magnet has a net moment or is an antiferromagnet in 124 of 135, missed measured ordered moments by 0.4 μB on average, and gave an order to 9 of 22 that really have none. Its competing phases and elements may have used any of our builds. Put on one zero, their energies agreed within 0.13 meV per atom in nine of ten, but about one magnetic run in fifty ended in another state."}, "notes": ["The moments are spins alone, and a site's is that within a sphere whose radius is about 0.4 of its atom's shortest bond.", "A label such as N2 counts that element's sites, in the structure's order.", "Without a U, the gap in r²SCAN+rVV10 of a compound with moments on an open d shell can be several times too narrow."], "caution": "Some of these results are doubtful; see the notes after them.", "structure": {"cell": {"a": 8.751, "b": 9.424, "c": 9.42, "alpha": 87.94, "beta": 89.49, "gamma": 73.51}, "sites": [["Ni", "1a", 0, 0, 0], ["C", "2i", 0.0238, 0.7482, 0.5361], ["C", "2i", 0.0314, 0.4633, 0.2851], ["C", "2i", 0.0687, 0.5708, 0.186], ["C", "2i", 0.1154, 0.5063, 0.6462], ["C", "2i", 0.119, 0.2329, 0.3906], ["C", "2i", 0.143, 0.6154, 0.555], ["C", "2i", 0.1734, 0.6952, 0.0031], ["C", "2i", 0.2348, 0.9645, 0.7469], ["C", "2i", 0.2464, 0.7558, 0.8861], ["C", "2i", 0.3046, 0.0808, 0.0701], ["C", "2i", 0.3619, 0.8867, 0.6648], ["C", "2i", 0.375, 0.6715, 0.8106], ["C", "2i", 0.4338, 0.7382, 0.6973], ["O", "2i", 0.1701, 0.0414, 0.1294], ["O", "2i", 0.2919, 0.8228, 0.3211], ["O", "2i", 0.4382, 0.1839, 0.6419], ["O", "2i", 0.4845, 0.595, 0.3717], ["O", "2i", 0.4883, 0.7192, 0.1488], ["N", "2i", 0.0075, 0.2881, 0.8246], ["N", "2i", 0.0533, 0.7822, 0.0722], ["N", "2i", 0.147, 0.3356, 0.3018], ["N", "2i", 0.177, 0.901, 0.8556], ["H", "2i", 0.042, 0.835, 0.4653], ["H", "2i", 0.1787, 0.0818, 0.7273], ["H", "2i", 0.2039, 0.4006, 0.6641], ["H", "2i", 0.2149, 0.1306, 0.4034], ["H", "2i", 0.2114, 0.9603, 0.1998], ["H", "2i", 0.2559, 0.5969, 0.5001], ["H", "2i", 0.2616, 0.1651, 0.9863], ["H", "2i", 0.3622, 0.1264, 0.1522], ["H", "2i", 0.3889, -0.0159, 0.0259], ["H", "2i", 0.404, 0.943, 0.5775], ["H", "2i", 0.4259, 0.5551, 0.8381], ["H", "2i", 0.4671, 0.3252, 0.3645], ["S", "2i", 0.2237, 0.515, 0.0657], ["Cl", "2i", 0.4587, 0.7374, 0.2996]], "relaxed_in": "r²SCAN+rVV10", "starting_structure": "a measured one from the Crystallography Open Database"}, "values": {"magnetic_order": "ferromagnetic", "kind_of_order_is_decided_in_this_method": false, "net_moment_μB_per_formula_unit": 2.0, "magnetisation_T": 0.031, "site_moments_μB": {"Ni": 1.64, "N2": 0.04, "N4": 0.04}}, "ground_state": {"method": "r²SCAN+rVV10", "program": "dft", "energy_above_hull_meV_per_atom": 486}, "notes_on_the_results": {"notes": ["The magnetic order is undecided, since the lowest states are too close to rank with confidence. One of them has opposed spins and no net moment, and the values are for another. The spins lie 8.8 Å or more apart and hardly couple, so they would be paramagnetic at all but the lowest temperatures.", "This is the lowest state found from nine collinear starts. With the full k-points, and relaxed only where that promised a gain, the best other state, in which the share of Ni–Ni pairs that are opposed is none at 8.75 Å and all at 9.42 Å, lies within 0.1 meV per Ni of it.", "Removing the spin costs 1.8 eV with no atom moved, so that wasn't relaxed."]}}